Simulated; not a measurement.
{"material": "amorphous Fe₈₅B₅Co₅P₅", "nominal_atomic_percent": {"B": 5.0, "Co": 5.0, "Fe": 85.0, "P": 5.0}, "how_its_cells_were_made": "The learned potential PET-OMat-S 1.0 cooled 4 melts of about 100 atoms (starting temperature 2300 to 2700 K) at 66 to 190 K/ps, with its pressure corrected to DFT's, to 45% of their starting temperature, and then to 300 K in a few ps. VASP, in r²SCAN at one k-point, with collinear spin from a ferromagnetic start, then relaxed each glass's atoms and volume at 0 K. So fast a quench leaves more disorder than a real glass has, and the composition may really crystallise or unmix.", "cell": "Number 2 of 4. One cell's values scatter about the glass's.", "atoms_in_the_cell": {"B": 6, "Co": 5, "Fe": 86, "P": 5}, "structure": {"method": "A learned potential's quench, relaxed in r²SCAN by VASP.", "cubic_cell_side_angstrom": 10.574, "positions_angstrom": {"B": [[3.03, 4.25, 9.07], [3.25, 7.01, 7.88], [2.6, 5.15, 0.02], [3.43, 0.69, 2.18], [0.06, 6.64, 1.81], [9.22, 9.1, 4.72]], "Co": [[0.78, 5.51, 6.32], [3.06, 8.27, 9.59], [5.01, 0.3, 7.83], [4.11, 4.24, 3.04], [2.02, 3.38, 4.57]], "Fe": [[10.21, 3.57, 5.39], [1.48, 8.26, 7.58], [9.2, 1.15, 2.1], [4.01, 3.55, 0.2], [9.09, 9.89, 0.2], [0.75, 1.53, 5.9], [3.75, 7.22, 3.07], [5.46, 8.26, 9.15], [8.56, 9.3, 6.73], [4.76, 10.36, 0.07], [6.24, 3.48, 4.1], [2.84, 1.22, 0.14], [7.45, 3.32, 8.22], [5.0, 1.95, 1.66], [0.17, 8.77, 1.61], [0.18, 5.28, 0.28], [7.12, 9.34, 4.67], [8.38, 3.29, 0.47], [9.62, 7.31, 7.56], [6.54, 4.85, 2.14], [2.5, 2.61, 2.24], [5.02, 4.03, 8.1], [0.04, 3.21, 1.54], [3.47, 2.17, 8.59], [2.4, 0.69, 4.06], [7.53, 7.09, 5.78], [0.22, 9.81, 6.21], [8.0, 2.79, 5.74], [2.92, 6.97, 5.7], [9.4, 1.43, 7.42], [3.87, 8.75, 7.08], [5.83, 1.94, 9.63], [8.83, 5.33, 1.82], [0.37, 2.01, 3.62], [8.29, 9.57, 2.62], [4.28, 4.27, 5.44], [9.29, 7.44, 3.37], [2.98, 5.0, 7.19], [10.55, 7.65, 9.85], [4.35, 6.01, 9.45], [6.8, 6.06, 8.29], [6.29, 4.32, 10.29], [4.39, 5.68, 1.28], [5.03, 6.52, 6.85], [9.09, 0.71, 4.82], [6.54, 6.61, 0.24], [3.2, 2.24, 6.24], [1.13, 0.63, 1.78], [4.56, 8.03, 0.92], [2.09, 7.1, 0.82], [1.32, 7.36, 3.29], [8.56, 5.57, 9.73], [8.84, 4.98, 6.91], [1.84, 6.06, 8.97], [4.33, 1.95, 4.0], [1.21, 1.1, 8.39], [0.09, 7.54, 5.36], [8.21, 5.26, 4.39], [5.07, 8.16, 4.88], [7.14, 0.57, 6.53], [7.1, 10.29, 8.99], [6.76, 8.98, 0.65], [6.64, 7.48, 2.74], [0.05, 5.15, 3.52], [10.49, 1.29, 10.4], [2.72, 9.02, 4.65], [7.03, 0.67, 0.98], [4.85, 10.55, 5.4], [0.39, 9.81, 3.77], [5.6, 2.34, 6.33], [6.79, 1.08, 3.95], [2.51, 10.57, 6.57], [1.97, 4.96, 1.99], [1.16, 3.42, 7.57], [10.03, 9.77, 8.55], [1.55, 3.23, 10.22], [8.81, 3.21, 3.36], [5.12, 9.9, 2.82], [1.31, 9.73, 10.26], [9.87, 3.28, 9.16], [6.56, 4.7, 6.24], [5.61, 5.9, 4.29], [8.0, 8.07, 9.17], [2.66, 9.32, 2.0], [8.73, 7.52, 0.97], [6.26, 8.82, 6.97]], "P": [[10.46, 5.35, 8.44], [8.32, 1.51, 9.62], [3.07, 10.32, 8.82], [7.09, 2.58, 2.14], [2.37, 5.48, 4.22]]}}, "density": {"method": "The volume that VASP's r²SCAN gave after the learned potential's quench.", "known_error": "Against 31 measured amorphous metals it was 3% high on average, and its root-mean-square error in a change was 9%.", "g_per_cm3": 7.47}}